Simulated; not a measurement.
{"formula": "ScNiIn5", "space_group": "P4/mmm", "property": "orbital make-up of the electronic states", "method": {"name": "r²SCAN, with Löwdin's projections of the states", "program": "our DFT code", "known_error": "In our tests on 61 crystals, our DFT code and VASP agreed within 0.05 eV on a centre and 1 point on a share nine times in ten, but another choice of orbitals often changes a share by 10 to 60% of itself, and typically moves a centre by 0.1 eV, or by 0.3 for an early metal's d and 0.7 for a metal's p."}, "notes": ["Our DFT code projects the states on free atoms' orbitals, made orthogonal by Löwdin's method, and our own script averages over energy, so counts and shares are approximate.", "A shell's centre is the mean energy of the middle 80% of its filled states, over all its element's atoms, and its marks are the means around their 10% and 90% points. Its count includes its share of the bonds, so a formally empty shell has one too.", "Energies are from the Fermi level, and states are counted down to −12 eV, or −17 for Sc 3d, In 5s and In 5p. A shell may have gaps between its marks, so its centre is a mean and needn't be a level. Weight in a distant band can pull a mark far out, and the centre too.", "Densities of states are of both spins, and are converged to about 5%, except beside narrow peaks and in dips. Those at the Fermi level are averaged over about 0.1 eV, so beside a steep edge they take in its tail.", "The rest of the states lies in shells that aren't named, such as most elements' outer s, or in no orbital, as between the atoms. Most metals' empty p shells aren't projected on, so their neighbours' counts and shares take in part of that weight.", "The d shell of Sc is wide enough to take in part of the neighbours' states, so its weight in the filled states and at the Fermi level can be too high.", "These states are calculated without spin–orbit coupling, which would split In 5p."], "values": {"filled_shells": {"Sc 3d": {"electrons_per_atom": 2.0, "centre_eV": -1.98, "lower_mark_eV": -5.5, "upper_mark_eV": -0.4}, "Ni 3d": {"electrons_per_atom": 8.9, "centre_eV": -2.14, "lower_mark_eV": -3.1, "upper_mark_eV": -1.3}, "In 5s": {"electrons_per_atom": 1.1, "centre_eV": -6.08, "lower_mark_eV": -9.3, "upper_mark_eV": -2.3}, "In 5p": {"electrons_per_atom": 2.1, "centre_eV": -3.74, "lower_mark_eV": -8.0, "upper_mark_eV": -1.0}}, "states_at_the_fermi_level_per_eV_per_atom": 0.44, "mean_states_per_eV_per_atom_in_ranges_from_the_fermi_level": {"−1.5 to 0 eV": 0.41, "−0.3 to 0 eV": 0.34, "0 to 0.3 eV": 0.44, "0 to 1.5 eV": 0.55}, "shares_at_the_fermi_level_percent": {"In 5p": 39, "Sc 3d": 23, "Ni 3d": 17, "In 5s": 16, "the rest": 5}, "states_at_the_fermi_level_per_eV_per_atom_of_its_element": {"Sc 3d": 0.7, "Ni 3d": 0.51, "In 5s": 0.099, "In 5p": 0.24}}, "structure": {"cell": {"a": 4.52, "c": 7.271}, "sites": [["Sc", "1a", 0, 0, 0], ["Ni", "1b", 0, 0, 0.5], ["In", "1c", 0.5, 0.5, 0], ["In", "4i", 0, 0.5, 0.2986]], "relaxed_in": "r²SCAN", "starting_structure": "a calculated one from the Alexandria database"}, "ground_state": {"method": "r²SCAN", "program": "our DFT code", "energy_above_hull_meV_per_atom": 14, "magnetic_order": "none"}, "notes_on_the_results": {"notes": ["Within 1.5 eV of the Fermi level the density of states, per eV and atom and averaged over about 0.1 eV, is highest (0.75) at the upper end of that range. Within 1.5 eV of the Fermi level it is lowest (0.30) at −0.30 eV."]}, "run_times": {"this_property": ["Our DFT code, r²SCAN single point with density of states (7 atoms, 320 k-points, 2,025-point k-mesh for the density of states): 49 s on 4 vCPUs (Intel Xeon)."]}}